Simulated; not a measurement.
{"formula": "Sr2ZnBi2", "space_group": "Pbcm", "property": "Bader charges", "method": {"name": "r²SCAN+rVV10, with Bader's analysis of the density", "program": "our DFT code", "known_error": "In our tests on over 100 crystals, our DFT code's and VASP's mean charges of an element differed by 0.01 e in the median, and by about 0.3 e at most, in perchlorates, where our DFT code's match a calculation with all the electrons."}, "notes": ["Sites are numbered by element in the order of the structure's list, and are given only where an element's atoms differ by 0.05 e or more.", "A Bader charge is not an oxidation state: in a salt it's usually smaller, and in an alloy it also counts how the atoms share the space.", "Our own script averages the atoms' charges, and gives any maximum of the density on a bond between two like atoms of a non-metal or metalloid to those atoms.", "The values leave out spin–orbit coupling.", "The remaining notes are on the crystal's structure and ground state.", "The ground state's two gaps alone don't show whether spin–orbit coupling has inverted the bands.", "Without spin–orbit coupling, the gap in r²SCAN+rVV10 of a compound of Pb, Bi or Po can be far wider than the real one, as it is in PbTe and Bi₂Te₃.", "With spin–orbit coupling a gap in r²SCAN+rVV10 is usually too narrow, unless the bands are inverted, so it needn't be nearer the real one than the gap without."], "structure": {"cell": {"a": 9.45, "b": 8.188, "c": 8.634}, "sites": [["Sr", "4c", 0.1065, 0.25, 0], ["Sr", "4c", 0.6372, 0.25, 0], ["Zn", "4d", 0.3812, 0.0804, 0.25], ["Bi", "4d", 0.1304, 0.9282, 0.25], ["Bi", "4d", 0.3673, 0.4132, 0.25]], "relaxed_in": "r²SCAN+rVV10", "starting_structure": "a calculated one from the Alexandria database"}, "values": {"mean_charges_e": {"Sr": 1.41, "Zn": -0.01, "Bi": -1.4}, "charges_of_unlike_sites_e": {"Bi1": -1.56, "Bi2": -1.24}, "mean_basin_volumes_Å3": {"Sr": 21.6, "Zn": 21.6, "Bi": 51.1}}, "ground_state": {"method": "r²SCAN+rVV10", "program": "our DFT code", "energy_above_hull_meV_per_atom": 0, "magnetic_order": "none"}, "run_times": {"this_property": ["Our DFT code, r²SCAN+rVV10 single point with Bader charges (20 atoms, 72 k-points): 26 s on 16 vCPUs (AMD EPYC)."]}}